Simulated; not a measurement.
{"formula": "LaMn2GeP", "space_group": "I4mm", "property": "electric field gradients and quadrupole couplings", "method": {"name": "r²SCAN", "program": "dft", "known_error": "In our tests on 74 crystals, none a known magnet or with a U, 83 quadrupole couplings lay typically 10% from the measured ones, but small ones can be far off, and in four salts with nearly degenerate d orbitals Fe's Mössbauer splittings were mostly 1.6 to 3 times too large."}, "notes": ["The gradients are for atoms at rest. Vzz is the tensor's principal value of largest size. A coupling is the size of eQVzz/h, for the isotope's tabulated quadrupole moment Q (Stone, IAEA, INDC(NDS)-0833, 2021).", "The gradients are those of the magnetic state, whose order, uneven filling of the orbitals or slight distortion can give a site a gradient or an asymmetry that the structure's symmetry forbids. Where it makes a site's atoms differ, the largest is given. An NQR line leaves out the hyperfine field of that order, which would split it.", "The remaining notes are on the crystal's structure and ground state.", "r²SCAN can give a metal moments that are too large, or that the real one lacks, and can choose the wrong order.", "r²SCAN's large moments on Mn made several metals' volumes over 5% too large in our tests."], "caution": "Some of these results are doubtful; see the notes after them.", "structure": {"cell": {"a": 4.088, "c": 11.198}, "sites": [["La", "2a", 0, 0, 0], ["Mn", "4b", 0, 0.5, 0.2453], ["Ge", "2a", 0, 0, 0.3758], ["P", "2a", 0, 0, 0.6254]], "relaxed_in": "r²SCAN", "starting_structure": "a calculated one from the Open Quantum Materials Database"}, "values": {"sites": {"La": {"Vzz_1e21_V_per_m2": -0.3, "asymmetry": 0.0, "isotope": "139La", "quadrupole_coupling_size_MHz": 1.49, "highest_NQR_line_MHz": 0.319}, "Mn": {"Vzz_1e21_V_per_m2": -0.91, "asymmetry": 0.0, "Vzz_axis": "at right angles to c", "isotope": "55Mn", "quadrupole_coupling_size_MHz": 7.28, "highest_NQR_line_MHz": 2.18}, "Ge": {"Vzz_1e21_V_per_m2": 13.4, "asymmetry": 0.0, "isotope": "73Ge", "quadrupole_coupling_size_MHz": 63.3, "highest_NQR_line_MHz": 10.6}, "P": {"Vzz_1e21_V_per_m2": 4.49, "asymmetry": 0.0}}}, "ground_state": {"method": "r²SCAN", "program": "dft", "energy_above_hull_meV_per_atom": 36, "magnetic_order": "antiferromagnetic"}, "notes_on_the_results": {"notes": ["Among the atoms of Mn, Vzz lies along 2 different directions.", "By Löwdin's projections, Mn's d orbitals hold 5.62 electrons, and dxy + dx²−y² − (dxz + dyz)/2 − dz² is 0.00, with z along the axis of Vzz. These counts move charge from anions to cations, so they compare only between sites with like neighbours, and to about 0.03 electron. A positive imbalance makes Vzz more positive, but uneven p orbitals, which aren't counted, often outweigh it.", "At La, Ge and P, a coarser mesh of k-points may change the gradient by up to a quarter, or by 0.04 × 10²¹ V/m² where it is small."]}, "run_times": {"this_property": ["r²SCAN single point with electric field gradients, 2 runs (10 atoms, spin-polarised): 26 s (968 k-points) and 39 s (1,960 k-points) on 16 vCPUs (AMD EPYC).", "r²SCAN single point (10 atoms, 432 k-points, spin-polarised): 66 s on 4 vCPUs (AMD EPYC).", "Together these used 22 vCPU-minutes."]}}